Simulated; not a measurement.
{"formula": "W2MnRh9", "space_group": "P4/mmm", "property": "plasma frequency and Fermi velocity", "method": {"name": "r²SCAN", "program": "The DFT code and BoltzTraP2 26.3.1", "known_error": "In our tests on 28 metals, its plasma frequencies missed the measured ones by 13% in the median and were mostly too high, most of all in the magnets Fe and FeSn, at 1.7 and 2.6 times the measured."}, "notes": ["BoltzTraP2 interpolated the bands from 1944 irreducible k-points. The sums over the Fermi surface are at 300 K, without spin–orbit coupling. The plasma frequency is Drude's, unscreened. All electrons are taken to have one mean free path λ, which isn't calculated. Correlations that make electrons heavier are left out.", "These are the figures of the magnetic order that is given, and can change much with that order.", "The remaining notes are on the crystal's structure and ground state.", "r²SCAN can give a metal moments that are too large, or that the real one lacks, and can choose the wrong order."], "caution": "The crystal's structure or ground state is in some doubt; see the notes after the results.", "values": {"plasma_frequency_eV": 4.98, "rms_fermi_velocity_1e5_m_per_s": 4.91, "resistivity_times_mean_free_path_1e-16_ohm_m2": 10.2, "lowest_plasma_frequency_eV": 4.07, "highest_plasma_frequency_eV": 5.37, "resistivity_times_mean_free_path_along_best_axis_1e-16_ohm_m2": 8.72, "resistivity_times_mean_free_path_along_worst_axis_1e-16_ohm_m2": 15.7, "spin_polarisation_of_current_percent": 1}, "structure": {"cell": {"a": 3.831, "c": 11.461}, "sites": [["W", "2g", 0, 0, 0.3273], ["Mn", "1a", 0, 0, 0], ["Rh", "1c", 0.5, 0.5, 0], ["Rh", "2e", 0, 0.5, 0.5], ["Rh", "2h", 0.5, 0.5, 0.3354], ["Rh", "4i", 0, 0.5, 0.1713]], "relaxed_in": "r²SCAN", "starting_structure": "a calculated one from the Alexandria database"}, "ground_state": {"method": "r²SCAN", "program": "dft", "energy_above_hull_meV_per_atom": 2, "magnetic_order": "ferromagnetic", "kind_of_order_is_decided_in_this_method": false}, "notes_on_the_results": {"notes": ["The plasma frequency is 5.37 eV in the ab plane and 4.07 along c, with a root mean square of 4.98.", "The resistivity times λ is 8.72 × 10⁻¹⁶ Ω m² in the ab plane and 15.7 along c, with a harmonic mean of 10.2.", "The mean plasma frequency is 3.54 eV for the majority spin and 3.49 eV for the minority spin, which add in squares. In these sums the two spins have 0.32 and 0.23 states per eV and atom, with root-mean-square velocities of 4.62 and 5.29 × 10⁵ m/s. With one relaxation time, the current's spin polarisation is 1%, in favour of the majority spin.", "The remaining notes are on the crystal's structure and ground state.", "The magnetic order is undecided, since the lowest states are too close to rank with confidence."]}, "run_times": {"this_property": ["r²SCAN single point with band energies, 14 runs (12 atoms, 648 k-points, spin-polarised): from 18 s (bands at 56 k-points) to 59 s (bands at 320 k-points) on 16 vCPUs (AMD EPYC), summing to 7.0 min.", "BoltzTraP2, band interpolation and Boltzmann transport, 5 runs (12 atoms): from 6 s (24 bands, 56 irreducible k-points) to 50 s (25 bands, 1,944 irreducible k-points) on 4 vCPUs (AMD EPYC), summing to 90 s.", "Together these used 2.0 vCPU-hours."]}}